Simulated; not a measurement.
{"formula": "Ac2CuAlO6", "space_group": "P4/mmm", "property": "Bader charges", "method": {"name": "r²SCAN, with Bader's analysis of the density", "program": "our DFT code", "known_error": "In our tests on over 100 crystals, our DFT code's and VASP's mean charges of an element differed by 0.01 e in the median, and by about 0.3 e at most, in perchlorates, where our DFT code's match a calculation with all the electrons."}, "notes": ["Sites are numbered by element in the order of the structure's list, and are given only where an element's atoms differ by 0.05 e or more.", "A Bader charge is not an oxidation state: in a salt it's usually smaller, and in an alloy it also counts how the atoms share the space.", "Our own script averages the atoms' charges, and gives any maximum of the density on a bond between two like atoms of a non-metal or metalloid to those atoms.", "The values leave out spin–orbit coupling.", "The remaining notes are on the crystal's structure and ground state.", "r²SCAN can choose the wrong magnetic order, or give one to a crystal that really has none."], "caution": "The crystal's structure or ground state is in some doubt; see the notes after the results.", "values": {"mean_charges_e": {"Cu": 1.42, "Al": 2.59, "Ac": 2.28, "O": -1.43}, "charges_of_unlike_sites_e": {"O1": -1.61, "O2": -1.24, "O3": -1.44}, "mean_basin_volumes_Å3": {"Cu": 7.1, "Al": 3.2, "Ac": 19.1, "O": 11.6}}, "structure": {"cell": {"a": 3.892, "c": 7.772}, "sites": [["Cu", "1a", 0, 0, 0], ["Al", "1b", 0, 0, 0.5], ["Ac", "2h", 0.5, 0.5, 0.2483], ["O", "2e", 0, 0.5, 0.5], ["O", "2f", 0, 0.5, 0], ["O", "2g", 0, 0, 0.2551]], "relaxed_in": "r²SCAN", "starting_structure": "a calculated one from the Alexandria database"}, "ground_state": {"method": "r²SCAN", "program": "our DFT code", "energy_above_hull_meV_per_atom": 17, "magnetic_order": "antiferromagnetic"}, "notes_on_the_results": {"notes": ["The remaining notes are on the crystal's structure and ground state.", "Without a U, the gap in r²SCAN of a compound with moments on an open d shell can be several times too narrow."]}, "run_times": {"this_property": ["Our DFT code, r²SCAN single point with Bader charges (20 atoms, 200 k-points, spin-polarised): 36 s on 16 vCPUs (Intel Xeon)."]}}